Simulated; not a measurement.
{"formula": "Fr2KGdCl6", "space_group": "Fm-3m", "property": "Mössbauer parameters", "of": {"nucleus": "155Gd"}, "method": {"name": "r²SCAN+rVV10", "program": "dft", "known_error": "In our tests its isomer shifts missed 17 measured ones by 0.02 mm/s on average, of a range of 0.7."}, "notes": ["The parameters are for atoms at rest. Velocities are for the γ ray of 86.5 keV.", "The isomer shift is against a source in SmPd₃, from the density at the nucleus by a straight line that is fitted to the measured shifts of 17 sites. Thirteen of those sites are in closely related silicides, and none is in an oxide.", "The values leave out spin–orbit coupling.", "The remaining notes are on the crystal's structure and ground state.", "Nearly all the compounds of Fr from which the hull is built are copies of like elements' compounds, so a missing competing phase is likelier than usual.", "The gap of a halide in r²SCAN+rVV10 is typically 25 to 35% too narrow, by our tests.", "With spin–orbit coupling a gap in r²SCAN+rVV10 is usually too narrow, so it needn't be nearer the real one than the gap without.", "r²SCAN+rVV10 can choose the wrong magnetic order, or give one to a crystal that really has none."], "caution": "The crystal's structure or ground state is in some doubt; see the notes after the results.", "values": {"sites": {"Gd": {"isomer_shift_mm_per_s": 0.5, "quadrupole_coupling_mm_per_s": 0}}}, "structure": {"cell": {"a": 11.166}, "sites": [["Fr", "8c", 0.25, 0.25, 0.25], ["K", "4a", 0, 0, 0], ["Gd", "4b", 0.5, 0.5, 0.5], ["Cl", "24e", 0.2629, 0, 0]], "relaxed_in": "r²SCAN+rVV10", "starting_structure": "a guess, made by putting other elements into another crystal's structure, with its cell estimated from like compounds, by learned potentials and a fit to DFT's volumes"}, "ground_state": {"method": "r²SCAN+rVV10", "program": "dft", "energy_above_hull_meV_per_atom": 0, "magnetic_order": "ferromagnetic", "kind_of_order_is_decided_in_this_method": false}, "notes_on_the_results": {"notes": ["No hyperfine field is given, since in our tests at Eu and Gd its contact part was 3 to 8 times the whole measured field.", "The remaining notes are on the crystal's structure and ground state.", "The magnetic order is undecided, since the lowest states are too close to rank with confidence. The spins lie 7.9 Å or more apart and hardly couple, so they would be paramagnetic at all but the lowest temperatures."]}, "run_times": {"this_property": ["r²SCAN+rVV10 single point with electric field gradients (10 atoms, 128 k-points, spin-polarised): 82 s on 4 vCPUs (Intel Xeon)."]}}